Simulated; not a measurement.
{"formula": "NaPu2F8", "space_group": "P-1", "property": "electric field gradients and quadrupole couplings", "method": {"name": "r²SCAN+U (U = 1 eV on Pu)", "program": "dft", "known_error": "In our tests on 74 crystals, none a known magnet or with a U, 83 quadrupole couplings lay typically 10% from the measured ones, but small ones can be far off, and in four salts with nearly degenerate d orbitals Fe's Mössbauer splittings were mostly 1.6 to 3 times too large."}, "notes": ["The gradients are for atoms at rest. Vzz is the tensor's principal value of largest size. A coupling is the size of eQVzz/h, for the isotope's tabulated quadrupole moment Q (Stone, IAEA, INDC(NDS)-0833, 2021). A site's number counts its element's sites in the structure's order.", "Spin–orbit coupling is left out, which can move the gradients at and beside Pu. In our tests it moved some heavy elements' by next to nothing, and Bi's in Bi₂Se₃ by over half.", "The gradients are those of the magnetic state, whose order, uneven filling of the orbitals or slight distortion can give a site a gradient or an asymmetry that the structure's symmetry forbids. Where it makes a site's atoms differ, the largest is given. An NQR line leaves out the hyperfine field of that order, which would split it.", "The remaining notes are on the crystal's structure and ground state.", "r²SCAN+U can choose the wrong magnetic order, or give one to a crystal that really has none."], "caution": "Some of these results are doubtful; see the notes after them.", "values": {"sites": {"Na": {"Vzz_1e21_V_per_m2": -1.25, "asymmetry": 0.33, "Vzz_axis": "at 40° to its shortest bond (to F)", "isotope": "23Na", "quadrupole_coupling_size_MHz": 3.15, "highest_NQR_line_MHz": 1.61}, "Pu": {"Vzz_1e21_V_per_m2": null}, "F1": {"Vzz_1e21_V_per_m2": 3.85, "asymmetry": 0.84}, "F2": {"Vzz_1e21_V_per_m2": -3.28, "asymmetry": 0.04}, "F3": {"Vzz_1e21_V_per_m2": 4.8, "asymmetry": 0.3}, "F4": {"Vzz_1e21_V_per_m2": -3.55, "asymmetry": 0.95}}}, "structure": {"cell": {"a": 4.091, "b": 6.359, "c": 6.631, "alpha": 105.03, "beta": 107.71, "gamma": 101.44}, "sites": [["Na", "1a", 0, 0, 0], ["Pu", "2i", 0.272, 0.3221, 0.6772], ["F", "2i", 0.1336, 0.9303, 0.6621], ["F", "2i", 0.2027, 0.5025, 0.3932], ["F", "2i", 0.2249, 0.7996, 0.2286], ["F", "2i", 0.4418, 0.3221, 0.0567]], "relaxed_in": "r²SCAN+U (U = 1 eV on Pu)", "starting_structure": "a calculated one from the Alexandria database"}, "ground_state": {"method": "r²SCAN+U", "program": "dft", "energy_above_hull_meV_per_atom": 15, "magnetic_order": "ferromagnetic", "kind_of_order_is_decided_in_this_method": false}, "notes_on_the_results": {"notes": ["In 10²¹ V/m², Vzz comes out as +20.2 (asymmetry 0.62) at Pu. That isn't given as a value, since the f shell may be partly filled, and this calculation can't be relied on for which of its orbitals are filled.", "At F1, F2, F3 and F4, a coarser mesh of k-points may change the gradient by up to a quarter, or by 0.04 × 10²¹ V/m² where it is small.", "Where the asymmetry is near 1, Vzz's sign and axis say little.", "The remaining notes are on the crystal's structure and ground state.", "The crystal's relaxation began in space group C2/m with 11 atoms in the primitive cell, and didn't keep that symmetry.", "The ground state's moments on plutonium are the spins alone, without the orbital moments that spin–orbit coupling brings. The real moments on plutonium, and their order, may be quite different, or they may vanish.", "The magnetic order is undecided, since the lowest states are too close to rank with confidence.", "The electrons with a U may settle in several states, and this is the lowest that a search found in this cell. An order of f orbitals can distort a crystal far more here than it really does.", "The ground state's Fermi level lies about 0.1 eV above a gap of about 1.5 eV, with 1 electron between them for every 11 atoms, and about 0.1 eV below a gap of about 0.8 eV, with 1 hole between them for every 11 atoms.", "The crystal comes out as a metal with its U, which suits insulators: a U favours moments, and an order of charges or orbitals that would open a gap can be missed."]}, "run_times": {"this_property": ["r²SCAN+U single point with electric field gradients, 2 runs (11 atoms, spin-polarised): 95 s (1,440 k-points) and 1.8 min (672 k-points) on 16 vCPUs."]}}